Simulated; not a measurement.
{"formula": "Ni3InTe2", "space_group": "I4/mmm", "property": "magnetic ground state among collinear orders", "method": {"name": "r²SCAN", "program": "dft", "known_error": "On metals of V to Ni other than oxides and halides in our tests, it told rightly whether a magnet has a net moment or is an antiferromagnet in 82 of 96, made strong magnets' net moments 14% too large on average, and gave moments to 13 of 22 that have no magnetic order. Its competing phases and elements may have used any of our builds. Put on one zero, their energies agreed within 0.13 meV per atom in nine of ten, but about one magnetic run in fifty ended in another state."}, "notes": ["The moments are spins alone, and a site's is that within a sphere whose radius is about 0.4 of its atom's shortest bond.", "A label such as Ni2 counts that element's sites, in the structure's order.", "The values with spin–orbit coupling rest on a further run, with no atom moved and the spins started along c. All the others leave it out.", "The polarisation is averaged over about 0.1 eV.", "Moments that are too large can reverse the polarisation's sign, as they do in iron.", "In our tests r²SCAN made most magnetic metals' net moments too large, a few by over half. A weak moment can be several times too large, and even a large one may not be real."], "caution": "Some of these results are doubtful; see the notes after them.", "structure": {"cell": {"a": 3.767, "c": 16.502}, "sites": [["Ni", "2a", 0, 0, 0], ["Ni", "4d", 0, 0.5, 0.25], ["In", "2b", 0, 0, 0.5], ["Te", "4e", 0, 0, 0.1504]], "relaxed_in": "r²SCAN", "starting_structure": "a calculated one from the Alexandria database"}, "values": {"magnetic_order": "ferromagnetic", "kind_of_order_is_decided_in_this_method": false, "net_moment_μB_per_formula_unit": 0.95, "magnetisation_T": 0.094, "site_moments_μB": {"Ni2": 0.44, "Te": 0.03}, "spin_polarisation_at_fermi_level_percent": 0, "with_spin_orbit": {"sizes_of_spin_moments_μB": {"Ni": {"from": 0.02, "to": 0.47}}, "net_spin_moment_μB_per_formula_unit": 1.01}, "without_it_on_the_same_k_points": {"sizes_of_spin_moments_μB": {"Ni": {"from": 0.02, "to": 0.47}}, "net_spin_moment_μB_per_formula_unit": 1.03}, "list_of_orders": [{"order": "parallel spins", "energy_meV_per_magnetic_atom": 0}, {"order": "spins opposed in none of the Ni2–Ni2 pairs at 2.66 Å and all at 8.25 Å", "energy_meV_per_magnetic_atom": 1.4}, {"order": "no moments", "energy_meV_per_magnetic_atom": 10.6}, {"order": "spins opposed in 1/4 of the Ni2–Ni2 pairs at 2.66 Å and all at 8.25 Å (0.3 μB on Ni)", "energy_meV_per_magnetic_atom": 11.8}]}, "ground_state": {"method": "r²SCAN", "program": "dft", "energy_above_hull_meV_per_atom": 91}, "notes_on_the_results": {"notes": ["By their coarse meshes of k-points, the list's energies can be several meV off.", "The magnetic order is undecided, since the lowest states are too close to rank with confidence. One of them has opposed spins and no net moment, and the values are for another. DFT often gives a metal weak moments that the real one lacks, so this one's may not be real.", "This is the lowest state found from ten collinear starts. The list's distances and energies, per magnetic atom, are from rougher runs with fewer k-points, on the structure relaxed from parallel spins. With the full k-points, and relaxed only where that promised a gain, the best other state lies 2.8 meV per magnetic atom higher. The atoms that count as magnetic here are 2/3 of the Ni."]}}